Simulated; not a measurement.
{"formula": "CuMn4AlSe8", "space_group": "F-43m", "property": "magnetic moments under pressure", "method": {"name": "r²SCAN, from cells of slightly less and more volume with the shape and atoms relaxed, at 0 K", "program": "dft", "known_error": "In our tests of r²SCAN on three strongly magnetic metals, the net moment's fall with pressure was within 12% of the measured one in two of them, but three times too small in YFe₂, and in 29 crystals whose d ln m/d ln V was 1 or more, another meta-GGA found no magnetic order in half, and typically differed by a factor of two in the rest."}, "notes": ["The remaining notes are on the crystal's structure and ground state.", "Without a U, r²SCAN can turn an insulating sulfide or selenide with moments into a metal, as r²SCAN did GaV₄S₈ in our tests, though most such metals had no gap in HSE06 either.", "r²SCAN can give a metal moments that are too large, or that the real one lacks, and can choose the wrong order."], "caution": "The crystal's structure or ground state is in some doubt; see the notes after the results.", "values": {"log_moment_slope_with_log_volume": 0.51, "hydrostatic_bulk_modulus_GPa": 71.0}, "structure": {"cell": {"a": 10.606}, "sites": [["Cu", "4a", 0, 0, 0], ["Mn", "16e", 0.6289, 0.6289, 0.6289], ["Al", "4c", 0.25, 0.25, 0.25], ["Se", "16e", 0.3814, 0.3814, 0.3814], ["Se", "16e", 0.8701, 0.8701, 0.8701]], "relaxed_in": "r²SCAN", "starting_structure": "a calculated one, made by putting other elements into a structure from the Materials Project or the Crystallography Open Database and relaxing it with the learned potential PET-OMat"}, "ground_state": {"method": "r²SCAN", "program": "dft", "energy_above_hull_meV_per_atom": 24, "magnetic_order": "ferromagnetic"}, "notes_on_the_results": {"notes": ["With 2% less and more volume (steps of 0.02 in ln V), and the shape and atoms relaxed, in the same magnetic order, the pressure changes by +1.48 and −1.35 GPa, which is a bulk modulus of 71.0 GPa.", "The integral of the spin density's size, which is 1.32 μB per atom, changes by −1.02% when squeezed and by +1.02% when stretched, so d ln m/d ln V is 0.51. The net moment doesn't change.", "The remaining notes are on the crystal's structure and ground state.", "The Mn ions lie on a symmetry axis and, by a rough count from the net moment, may have their d level partly filled, and no run started from a Jahn–Teller distortion that alternates from ion to ion. So r²SCAN could have missed a gap that needs such a distortion, or an order of the orbitals or charges."]}, "run_times": {"this_property": ["r²SCAN relaxation in a fixed cell, 3 runs (14 atoms, 7×7×7 k-mesh, spin-polarised): from 44 s (3 steps) to 49 s (4 steps) on 16 vCPUs (AMD EPYC), summing to 2.3 min."]}}